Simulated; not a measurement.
{"series": "Core levels after adsorption of NHx on bare Al(111)", "what_changes": "the number of H", "about": "These values are gathered from the members' own records, and the series may have further members that aren't given here. A pair of members is compared in the methods that have both. The methods disagree on it if two put it in opposite orders, each by more than any stated margin, and it's otherwise too close to tell if one is within that margin. Signs are counted likewise. A percentage is null where the mean size is within the margin. Agreement between methods doesn't show that they're right.", "quantities": [{"quantity": "N 1s binding energy from the Fermi level, in eV", "methods_and_checks": ["Plane-wave PAW DFT in VASP 6.6.1, as the difference of total energies with and without a core hole, corrected on a surface for the hole's periodic images. Each functional takes the same structure, which r²SCAN+rVV10 in our DFT code relaxed, mostly from a learned potential's proposal. Each element's binding energies are tied to one measured line, so the functionals' agreement on their size shows little, and it's their changes between members that test them. The runs have a frozen core, and on our test molecules r²SCAN's 2p shifts of Al, Si, P and S were on average 6 to 7% larger than all-electron PySCF's, by up to 0.6 eV, and some metals' were off by as large a share or more. A small shift whose initial- and final-state parts nearly cancel can be off by a larger one. A member with unlike atoms of an element gives the sort that its note names. Unless the quantity names an element, that atom can be of another element from one member to the next, as the one that binds comes first. Outside metals each face has its own zero, its vacuum level, so a change of binding energy between faces includes that of their potentials, and spectra wouldn't show it as it stands. Members can differ in their site and coverage, and their own records have the known errors."], "members": [{"member": "N", "note": "1s of N, bonded to 3 Al of the surface; its sort is unchecked against measurements", "r²SCAN": 395.52, "RPBE": 395.6, "PBEsol": 395.83}, {"member": "NH2", "note": "1s of N in NH2, bonded to 2 H, and to 2 Al of the surface; its sort is unchecked against measurements", "r²SCAN": 398.77, "RPBE": 398.71, "PBEsol": 398.8}, {"member": "NH3", "note": "1s of N in NH3, bonded to 3 H, and to Al of the surface; its sort is unchecked against measurements", "r²SCAN": 400.85, "RPBE": 400.71, "PBEsol": 400.7}], "agreement": {"margin": 0.1, "all methods": {"on_each_member's_sign": {"agree": 3, "disagree": 0}, "on_each_pair's_order": {"agree": 3, "disagree": 0}}, "RPBE against r²SCAN": {"on_each_member's_sign": {"agree": 3, "disagree": 0}, "on_each_pair's_order": {"agree": 3, "disagree": 0}, "mean_difference": -0.04, "mean_absolute_difference_as_percent_of_the_mean_size": 0.0, "mean_absolute_difference_in_changes_between_members_as_percent_of_their_mean_size": 4.1}, "PBEsol against r²SCAN": {"on_each_member's_sign": {"agree": 3, "disagree": 0}, "on_each_pair's_order": {"agree": 3, "disagree": 0}, "mean_difference": 0.0633, "mean_absolute_difference_as_percent_of_the_mean_size": 0.0, "mean_absolute_difference_in_changes_between_members_as_percent_of_their_mean_size": 8.6}}}, {"quantity": "shift from the substrate's own line, of a surface atom that the species has changed, in eV", "methods_and_checks": ["Plane-wave PAW DFT in VASP 6.6.1, as the difference of total energies with and without a core hole, corrected on a surface for the hole's periodic images. Each functional takes the same structure, which r²SCAN+rVV10 in our DFT code relaxed, mostly from a learned potential's proposal. Each element's binding energies are tied to one measured line, so the functionals' agreement on their size shows little, and it's their changes between members that test them. The runs have a frozen core, and on our test molecules r²SCAN's 2p shifts of Al, Si, P and S were on average 6 to 7% larger than all-electron PySCF's, by up to 0.6 eV, and some metals' were off by as large a share or more. A small shift whose initial- and final-state parts nearly cancel can be off by a larger one. A member with unlike atoms of an element gives the sort that its note names. Unless the quantity names an element, that atom can be of another element from one member to the next, as the one that binds comes first. Outside metals each face has its own zero, its vacuum level, so a change of binding energy between faces includes that of their potentials, and spectra wouldn't show it as it stands. Members can differ in their site and coverage, and their own records have the known errors."], "members": [{"member": "N", "note": "2p3/2 of surface Al bonded to 9 Al, and to N of the species; its sort is unchecked against measurements", "r²SCAN": 0.08, "RPBE": 0.1, "PBEsol": 0.11}, {"member": "NH2", "note": "2p3/2 of surface Al bonded to 9 Al, and to N of the species; its sort is unchecked against measurements", "r²SCAN": 0.42, "RPBE": 0.42, "PBEsol": 0.42}, {"member": "NH3", "note": "2p3/2 of surface Al bonded to 6 Al, and to N of the species; its sort is unchecked against measurements", "r²SCAN": 0.46, "RPBE": 0.47, "PBEsol": 0.46}], "agreement": {"margin": 0.1, "all methods": {"on_each_member's_sign": {"agree": 2, "disagree": 0, "too_close_to_tell": 1}, "on_each_pair's_order": {"agree": 2, "disagree": 0, "too_close_to_tell": 1}}, "RPBE against r²SCAN": {"on_each_member's_sign": {"agree": 2, "disagree": 0, "too_close_to_tell": 1}, "on_each_pair's_order": {"agree": 2, "disagree": 0, "too_close_to_tell": 1}, "mean_difference": 0.01, "mean_absolute_difference_as_percent_of_the_mean_size": 3.1, "mean_absolute_difference_in_changes_between_members_as_percent_of_their_mean_size": 5.3}, "PBEsol against r²SCAN": {"on_each_member's_sign": {"agree": 2, "disagree": 0, "too_close_to_tell": 1}, "on_each_pair's_order": {"agree": 2, "disagree": 0, "too_close_to_tell": 1}, "mean_difference": 0.01, "mean_absolute_difference_as_percent_of_the_mean_size": 3.1, "mean_absolute_difference_in_changes_between_members_as_percent_of_their_mean_size": 7.9}}}]}